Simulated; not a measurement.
{"formula": "TbPt2Si2", "space_group": "I4/mmm", "property": "orbital make-up of the electronic states", "method": {"name": "r²SCAN, with Löwdin's projections of the states", "program": "our DFT code", "known_error": "In our tests on 61 crystals, our DFT code and VASP agreed within 0.05 eV on a centre and 1 point on a share nine times in ten, but another choice of orbitals often changes a share by 10 to 60% of itself, and typically moves a centre by 0.1 eV, or by 0.3 for an early metal's d and 0.7 for a metal's p."}, "notes": ["Our DFT code projects the states on free atoms' orbitals, made orthogonal by Löwdin's method, and our own script averages over energy, so counts and shares are approximate.", "A shell's centre is the mean energy of the middle 80% of its filled states, over all its element's atoms, and its marks are the means around their 10% and 90% points. Its count includes its share of the bonds, so a formally empty shell has one too.", "Energies are from the Fermi level, and states are counted down to −12 eV, or −17 for Tb 5d and Si 3p. A shell may have gaps between its marks, so its centre is a mean and needn't be a level. Weight in a distant band can pull a mark far out, and the centre too.", "Densities of states are of both spins, and are converged to about 5%, except beside narrow peaks and in dips. Those at the Fermi level are averaged over about 0.1 eV, so beside a steep edge they take in its tail.", "The rest of the states lies in shells that aren't named, such as most elements' outer s, or in no orbital, as between the atoms. Most metals' empty p shells aren't projected on, so their neighbours' counts and shares take in part of that weight.", "The d shell of Tb is wide enough to take in part of the neighbours' states, so its weight in the filled states and at the Fermi level can be too high.", "These states are calculated without spin–orbit coupling, which would split Pt 5d.", "The remaining notes are on the crystal's structure and ground state.", "A real form can lie above another if it is made at high pressure or temperature. DFT can also misrank two forms, as r²SCAN puts rutile above anatase, and hcp Co above bcc.", "Tb is calculated as trivalent, with its 4f electrons held in the core, so their moment and levels are left out. Its PAW file is pslibrary's, regenerated with an added f projector that was set by agreement with VASP.", "The ground state's values with spin–orbit coupling are our DFT code's without it, plus the changes that VASP finds in r²SCAN, since our DFT code can't add it with our PAW files that hold 4f electrons in the core."], "caution": "The crystal's structure or ground state is in some doubt; see the notes after the results.", "values": {"filled_shells": {"Tb 5d": {"electrons_per_atom": 2.2, "centre_eV": -3.05, "lower_mark_eV": -8.4, "upper_mark_eV": -0.3}, "Pt 5d": {"electrons_per_atom": 9.0, "centre_eV": -4.35, "lower_mark_eV": -6.6, "upper_mark_eV": -1.9}, "Si 3p": {"electrons_per_atom": 2.9, "centre_eV": -4.46, "lower_mark_eV": -7.7, "upper_mark_eV": -0.9}}, "states_at_the_fermi_level_per_eV_per_atom": 0.52, "mean_states_per_eV_per_atom_in_ranges_from_the_fermi_level": {"−1.5 to 0 eV": 0.46, "−0.3 to 0 eV": 0.63, "0 to 0.3 eV": 0.42, "0 to 1.5 eV": 0.31}, "shares_at_the_fermi_level_percent": {"Pt 5d": 38, "Si 3p": 25, "Tb 5d": 24, "the rest": 13}, "states_at_the_fermi_level_per_eV_per_atom_of_its_element": {"Tb 5d": 0.63, "Pt 5d": 0.5, "Si 3p": 0.33}}, "structure": {"cell": {"a": 4.171, "c": 9.834}, "sites": [["Tb", "2a", 0, 0, 0], ["Pt", "4d", 0, 0.5, 0.25], ["Si", "4e", 0, 0, 0.3815]], "relaxed_in": "r²SCAN", "starting_structure": "a calculated one from the Materials Project"}, "ground_state": {"method": "r²SCAN", "program": "our DFT code", "energy_above_hull_meV_per_atom": 74, "magnetic_order_without_4f_moments": "none"}, "notes_on_the_results": {"notes": ["Within 1.5 eV of the Fermi level the density of states, per eV and atom and averaged over about 0.1 eV, is highest (0.66) at −0.35 eV. It stays above half of that from −0.97 to +0.42 eV. Within 1.5 eV of the Fermi level it is lowest (0.19) at the upper end of that range.", "The remaining notes are on the crystal's structure and ground state.", "The crystal lies 74 meV per atom above another structure of this formula, one built by analogy with a form of YPt₂Si₂, in space group P4/nmm."]}, "run_times": {"this_property": ["Our DFT code, r²SCAN single point with density of states (5 atoms, 9×9×9 k-mesh, 17×17×17 k-mesh for the density of states): 28 s on 4 vCPUs (AMD EPYC)."]}}